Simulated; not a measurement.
{"formula": "Sr2TiWO6", "space_group": "P-1", "property": "relaxed structure and formation energy", "method": {"name": "r²SCAN+U (U = 1.4 eV on Ti and 3 eV on W)", "program": "dft", "known_error": "On oxides and halides with a U in our tests, it missed measured formation enthalpies by 0.03 eV per atom and volumes by 1% on average. Its competing phases and elements may have used any of our builds. Put on one zero, their energies agreed within 0.13 meV per atom in nine of ten, but about one magnetic run in fifty ended in another state."}, "notes": ["The values with spin–orbit coupling rest on a further run, with no atom moved and the spins started along c. All the others leave it out.", "The hull is built from a list of measured and predicted phases of these elements, in the same method. Most of those were relaxed by a learned potential and then loosely by DFT, which in a few left the potential's cell as it was.", "The energies of the metals with a U, and of O₂, F₂ and Cl₂, each have a shift that is fitted to measured formation enthalpies.", "A label such as O1 counts that element's sites, in the structure's order.", "The formation energy is relative to fcc Sr (ferromagnetic in r²SCAN, unlike the real metal; the moments lower that metal by about 8 meV per Sr atom), Ti's fitted energy, W's fitted energy and O₂'s fitted energy.", "Our list of phases has no other structure of this formula, so none was compared.", "Its gap is called direct or indirect in the zone of the magnetic cell, which is twice as large as the crystal's primitive cell and folds its bands.", "The formation energy isn't corrected for spin–orbit coupling.", "The gap in r²SCAN+U may be too narrow, but a U on Mo or W can also open a gap in a crystal that is really a metal.", "The magnetic orders were compared without spin–orbit coupling, which is strong on W, and can change which is lowest.", "r²SCAN+U can choose the wrong magnetic order, or give one to a crystal that really has none.", "With a U, an order of the d orbitals can distort a crystal far more than it really does."], "caution": "Some of these results are doubtful; see the notes after them.", "structure": {"cell": {"a": 5.547, "b": 5.547, "c": 5.594, "alpha": 60.62, "beta": 60.68, "gamma": 89.94}, "sites": [["Sr", "2i", 0.2504, 0.7488, 0.5001], ["Ti", "1a", 0, 0, 0], ["W", "1e", 0.5, 0.5, 0], ["O", "2i", 0.209, 0.2799, 0.0071], ["O", "2i", 0.2373, 0.252, 0.5132], ["O", "2i", 0.2902, 0.7937, 0.9867]], "relaxed_in": "r²SCAN+U (U = 1.4 eV on Ti and 3 eV on W)", "before_relaxation": {"source": "a calculated one from the Alexandria database", "space_group": "C2/m", "cell": {"a": 9.808, "b": 5.654, "c": 5.75, "beta": 125.75}, "sites": [["Sr", "4i", 0.2495, 0, 0.7455], ["Ti", "2a", 0, 0, 0], ["W", "2d", 0, 0.5, 0.5], ["O", "4i", 0.2462, 0, 0.1881], ["O", "8j", 0.0301, 0.2455, 0.2716]]}}, "values": {"formation_energy_eV_per_atom": -3.034, "energy_above_hull_meV_per_atom": 45, "band_gap_eV": 0.31, "gap_is_direct": false, "least_direct_gap_eV": 0.61, "density_g_per_cm3": 6.73, "volume_Å3_per_atom": 12.41, "magnetic_order": "antiferromagnetic", "kind_of_order_is_decided_in_this_method": true, "net_moment_μB_per_formula_unit": 0.0, "band_gap_with_spin_orbit_eV": 0.3, "dimensions_of_bonding": 3, "is_polar": false, "nearest_neighbours_Å": {"Ti–O": 1.97, "W–O": 1.99, "Sr–O": 2.6}, "neighbours": {"Sr": "12 O at 2.60 to 3.07 Å [SrO₁₂ cuboctahedron]", "Ti": "6 O at 1.97 Å [TiO₆ octahedron]", "W": "6 O (2 at 1.99, 2 at 2.00 and 2 at 2.07 Å) [WO₆ octahedron]", "O1": "1 Ti at 1.97 Å, 1 W at 2.00 Å (Ti–O–W 164°) and 4 Sr (2 at 2.61 to 2.64 and 2 at 3.00 to 3.03 Å)", "O2": "1 Ti at 1.97 Å, 1 W at 2.07 Å (Ti–O–W 177°) and 4 Sr at 2.72 to 2.83 Å", "O3": "1 Ti at 1.97 Å, 1 W at 1.99 Å (Ti–O–W 164°) and 4 Sr at 2.60 to 3.07 Å"}, "shortest_distances_of_other_pairs_Å": {"Sr–W": 3.41, "Sr–Ti": 3.42, "Sr–Sr": 3.91, "Ti–W": 3.92}, "lowest_mixture_of_other_formulas": [{"formula": "SrTiO3", "space_group": "I4/mcm", "share_of_atoms": 0.5, "formation_energy_eV_per_atom": -3.459, "structure_is_from": "the Materials Project"}, {"formula": "Sr7W4O19", "space_group": "C2/m", "share_of_atoms": 0.333, "formation_energy_eV_per_atom": -2.918, "structure_is_from": "the Materials Project"}, {"formula": "SrWO4", "space_group": "I4_1/a", "share_of_atoms": 0.133, "formation_energy_eV_per_atom": -2.828, "structure_is_from": "the Materials Project"}, {"formula": "W", "share_of_atoms": 0.033}], "energy_above_that_mixture_meV_per_atom": 45}, "notes_on_the_results": {"notes": ["DFT reaches this structure both by itself and after a learned potential has taken the relaxation's first steps. No distortion of lower symmetry was looked for, except any that an order of spins or orbitals brings, so the crystal may be unstable against one.", "The crystal's relaxation began in space group C2/m with 10 atoms in the primitive cell, and didn't keep that symmetry.", "Through its 12 O, Sr shares faces with 6 Sr, 4 Ti and 4 W, and corners with 12 Sr. Through its 6 O, Ti shares faces with 8 Sr, and corners with 6 W. Through its 6 O, W shares faces with 8 Sr, and corners with 6 Ti.", "The lowest calculated mixture of competing phases rests on the fitted energy of W, with which that metal's compounds are usually off by 0.1 eV for each of its atoms, and seldom by over 0.3. Alloys and other metal-rich compounds of W are left out in r²SCAN+U, and one of them might lower the mixture.", "Occupations of the d shells' natural orbitals, out of 1 for each spin, with U = 1.4 eV on Ti and 3 eV on W: Ti, majority 0.27 × 2, 0.23 × 2, 0.16 and minority 0.27 × 2, 0.22, 0.21, 0.15; W, majority 0.93, 0.92, 0.35, 0.32, 0.27 and minority 0.32, 0.31, 0.22, 0.20 × 2.", "The electrons with a U may settle in several states, and this is the lowest that a search found in this cell. The orbitals with a U have less symmetry than the starting structure, and the atoms were free to follow."]}, "run_times": {"relaxation_and_ground_state": ["The learned potential PET-MAD, first guess at the structure, which DFT may not use (10 atoms): 12 s on 4 vCPUs (AMD EPYC).", "r²SCAN+U single point, 18 runs: from 9 s (10 atoms, 144 k-points, light settings) to 23 s (10 atoms, 4×4×4 k-mesh, spin-polarised) on 4 vCPUs, summing to 4.8 min.", "r²SCAN+U single point, 9 runs (spin-polarised): from 6 s (20 atoms, 72 k-points, light settings) to 21 s (10 atoms, 700 k-points) on 16 vCPUs (AMD EPYC), summing to 1.8 min.", "r²SCAN+U search for the lowest filling of the orbitals, 4 runs (spin-polarised, light settings): from 20 s (20 atoms, 12 k-points) to 3.2 min (10 atoms, 3×3×3 k-mesh) on 4 vCPUs, summing to 7.4 min.", "r²SCAN+U relaxation, 11 runs: from 12 s (10 atoms, 300 k-points, 4 steps) to 2.4 min (20 atoms, 168 k-points, spin-polarised, 9 steps) on 16 vCPUs (AMD EPYC), summing to 7.3 min.", "r²SCAN+U single point with band energies, 4 runs (20 atoms, spin-polarised): from 12 s (60 k-points, bands at 13 k-points) to 51 s (150 k-points, bands at 275 k-points) on 16 vCPUs (AMD EPYC), summing to 1.8 min.", "r²SCAN+U+SOC single point with band energies (20 atoms, 60 k-points, bands at 13 k-points): 58 s on 16 vCPUs (AMD EPYC).", "Together these used 4.0 vCPU-hours."]}}